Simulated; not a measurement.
{"formula": "La3TaO7", "space_group": "Cmmm", "property": "dielectric response", "method": {"name": "r²SCAN perturbation theory, at 0 K", "program": "dft"}, "notes": ["The indices and the reflectance, at normal incidence, hold well below the gap and above the vibrations, and the polarisability is by Clausius and Mossotti's relation. A single permittivity is a mean over directions, and the single index and the reflectance follow from the mean electronic permittivity. The principal indices are listed lowest first, and the birefringence is their spread.", "Tensors have x along a and y in the plane of a and b, and a Born tensor is that of the atom at its site's listed position, with a row for each direction of the field. An element's sites are numbered in the structure's order.", "The listed frequencies are harmonic, at Γ and transverse, with each degenerate set given once, and a negative one is imaginary. Stability away from Γ wasn't calculated.", "The values leave out spin–orbit coupling.", "The remaining notes are on the crystal's structure and ground state.", "In a wide-gap oxide of Ti, V, Nb, Ta, Mo or W, the gap in r²SCAN is typically 0 to 15% below the measured edge of absorption, by our tests.", "With spin–orbit coupling a gap in r²SCAN is usually too narrow, so it needn't be nearer the real one than the gap without."], "structure": {"cell": {"a": 7.689, "b": 11.12, "c": 3.957}, "sites": [["La", "2a", 0, 0, 0], ["La", "4f", 0.25, 0.25, 0.5], ["Ta", "2b", 0.5, 0, 0], ["O", "2c", 0.5, 0, 0.5], ["O", "4j", 0, 0.1301, 0.5], ["O", "8p", 0.1905, 0.377, 0]], "relaxed_in": "r²SCAN", "starting_structure": "a calculated one from the Alexandria database"}, "values": {"static_permittivity": null, "electronic_permittivity": 4.41, "ionic_permittivity": null, "refractive_index": 2.1, "principal_refractive_indices": [2.08, 2.089, 2.132], "birefringence": 0.052, "reflectance_below_the_gap": 0.126, "electronic_polarisability_Å3_per_formula_unit": 21.5, "static_permittivity_tensor": null, "electronic_permittivity_tensor": [[4.32, 0, 0], [0, 4.37, 0], [0, 0, 4.54]], "born_charges_e": [{"site": "La1", "mean": 4.09, "tensor": [[3.91, 0, 0], [0, 3.73, 0], [0, 0, 4.63]]}, {"site": "La2", "mean": 4.27, "tensor": [[3.95, 0.38, 0], [0.49, 4.57, 0], [0, 0, 4.29]]}, {"site": "Ta", "mean": 7.29, "tensor": [[7.28, 0, 0], [0, 6.39, 0], [0, 0, 8.19]]}, {"site": "O1", "mean": -3.05, "tensor": [[-1.35, 0, 0], [0, -1.55, 0], [0, 0, -6.24]]}, {"site": "O2", "mean": -2.79, "tensor": [[-3.0, 0, 0], [0, -2.82, 0], [0, 0, -2.56]]}, {"site": "O3", "mean": -2.82, "tensor": [[-2.94, 1.1, 0], [1.13, -3.02, 0], [0, 0, -2.51]]}], "infrared_active_frequencies_cm-1": [-58, 26, 49, 60, 74, 119, 121, 163, 225, 235, 238, 263, 274, 289, 290, 399, 432, 460, 581], "permittivity_that_each_adds": null, "other_optical_frequencies_cm-1": [81, 167, 294, 297, 363, 374, 375, 441, 501, 624, 714], "highest_polar_longitudinal_frequency_cm-1": 709}, "ground_state": {"method": "r²SCAN", "program": "dft", "energy_above_hull_meV_per_atom": 25, "magnetic_order": "none"}, "notes_on_the_results": {"notes": ["The static permittivity is too unsure to count as a result. A vibration at Γ is imaginary, at 58i cm⁻¹, so in r²SCAN the crystal would distort, unless zero-point motion or heat holds it. The ions' response holds only at a minimum. Moving the atoms along the vibration at 58i cm⁻¹ would lower the space group to Amm2. From the electrons and the real vibrations alone, the static permittivity would be 157 along a, 21.9 along b and 49.6 along c, with a mean of 76.1. That leaves out a polar vibration that came out imaginary or at zero, so a real crystal's value may be far higher for a field along that vibration's dipole.", "The lowest optical vibration's kinetic energy is 56% O and 38% La, and the highest one's 100% O.", "By site, the lowest vibration's kinetic energy is 47% O1 and 36% La2.", "The structure's symmetry forbids piezoelectricity.", "The remaining notes are on the crystal's structure and ground state.", "The crystal lies 25 meV per atom above another structure of this formula, one from the Materials Project in space group Cmcm."], "on_the_method": {"known_error": "In our tests against measurements, in r²SCAN, electronic permittivities under 5, in transition metals' compounds, were typically 10% off (4 crystals)."}}, "run_times": {"this_property": ["r²SCAN DFPT Γ-point phonons, permittivity and Born charges with their ground state (11 atoms, 54 k-points, further k-points of its own for the field's response): 26 s on 16 vCPUs (AMD EPYC)."]}}